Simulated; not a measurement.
{"formula": "Zr4Fe2Al5", "space_group": "P2/m", "property": "plasma frequency and Fermi velocity", "method": {"name": "r²SCAN", "program": "The DFT code and BoltzTraP2 26.3.1", "known_error": "In our tests on 28 metals, its plasma frequencies missed the measured ones by 13% in the median and were mostly too high, most of all in the magnets Fe and FeSn, at 1.7 and 2.6 times the measured."}, "notes": ["BoltzTraP2 interpolated the bands from 751 irreducible k-points. The sums over the Fermi surface are at 300 K, without spin–orbit coupling. The plasma frequency is Drude's, unscreened. All electrons are taken to have one mean free path λ, which isn't calculated. Correlations that make electrons heavier are left out.", "These are the figures of the magnetic order that is given, and can change much with that order.", "The remaining notes are on the crystal's structure and ground state.", "r²SCAN puts the magnetic metals Cr, Fe and Co too low in energy beside many of their compounds, so one that has been made can seem unstable, most of all where that element is among its competing phases.", "r²SCAN can give a metal moments that are too large, or that the real one lacks, and can choose the wrong order."], "values": {"plasma_frequency_eV": 3.09, "rms_fermi_velocity_1e5_m_per_s": 3.71, "resistivity_times_mean_free_path_1e-16_ohm_m2": 20.3, "lowest_plasma_frequency_eV": 2.57, "highest_plasma_frequency_eV": 3.75, "resistivity_times_mean_free_path_along_best_axis_1e-16_ohm_m2": 14.5, "resistivity_times_mean_free_path_along_worst_axis_1e-16_ohm_m2": 27.8, "spin_polarisation_of_current_percent": 12}, "structure": {"cell": {"a": 7.028, "b": 3.25, "c": 8.761, "beta": 94.94}, "sites": [["Zr", "2m", 0.258, 0, 0.557], ["Zr", "2m", 0.3291, 0, 0.1364], ["Fe", "2n", 0.4339, 0.5, 0.3731], ["Al", "1b", 0, 0.5, 0], ["Al", "2n", 0.0525, 0.5, 0.3103], ["Al", "2n", 0.322, 0.5, 0.8467]], "relaxed_in": "r²SCAN", "starting_structure": "a calculated one from the Open Quantum Materials Database"}, "ground_state": {"method": "r²SCAN", "program": "dft", "energy_above_hull_meV_per_atom": 168, "magnetic_order": "ferromagnetic"}, "notes_on_the_results": {"notes": ["The plasma frequency is 3.75 eV along b, 2.83 at 14° from [10−1] and 2.57 at 22° from the normal to the bc plane, with a root mean square of 3.09.", "The resistivity times λ is 14.5 × 10⁻¹⁶ Ω m² along b, 23.2 at 17° from c and 27.8 at 17° from the normal to the bc plane, with a harmonic mean of 20.3.", "The mean plasma frequency is 2.32 eV for the majority spin and 2.05 eV for the minority spin, which add in squares. In these sums the two spins have 0.27 and 0.21 states per eV and atom, with root-mean-square velocities of 3.68 and 3.74 × 10⁵ m/s. With one relaxation time, the current's spin polarisation is 12%, in favour of the majority spin."]}, "run_times": {"this_property": ["r²SCAN single point with band energies, 6 runs (11 atoms, 448 k-points, spin-polarised): from 15 s (bands at 105 k-points) to 62 s (bands at 376 k-points) on 16 vCPUs, summing to 3.7 min.", "BoltzTraP2, band interpolation and Boltzmann transport, 3 runs (11 atoms, 14 bands): from 3 s (105 irreducible k-points) to 5 s (751 irreducible k-points) on 4 vCPUs (AMD EPYC), summing to 11 s.", "Together these used 60 vCPU-minutes."]}}